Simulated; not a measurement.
{"formula": "FrNi(SeO4)2", "space_group": "P-1", "property": "band gap", "method": {"name": "HSE06, without phonons or spin–orbit coupling, but for the values that name the coupling", "program": "dft", "known_error": "In our tests on 44 magnetic insulators of 3d metals, HSE06 missed the measured gap, mostly an edge of absorption, by 0.7 eV on average, and was usually too wide."}, "notes": ["Whether the gap is direct is judged in the zone of the magnetic cell, which is twice as large as the crystal's primitive cell and folds its bands.", "That is with the moments along c, and is only an estimate, since a magnet's band edges may be other states in the two methods.", "The remaining notes are on the crystal's structure and ground state.", "Nearly all the compounds of Fr from which the hull is built are copies of like elements' compounds, so a missing competing phase is likelier than usual.", "r²SCAN+U can choose the wrong magnetic order, or give one to a crystal that really has none."], "caution": "The crystal's structure or ground state is in some doubt; see the notes after the results.", "structure": {"cell": {"a": 4.843, "b": 4.917, "c": 9.747, "alpha": 89.72, "beta": 75.94, "gamma": 61.76}, "sites": [["Fr", "1a", 0, 0, 0], ["Ni", "1g", 0, 0.5, 0.5], ["Se", "2i", 0.462, 0.7654, 0.3231], ["O", "2i", 0.1116, 0.7547, 0.3776], ["O", "2i", 0.2438, 0.5248, 0.6208], ["O", "2i", 0.4052, 0.1103, 0.3715], ["O", "2i", 0.4267, 0.3063, 0.8498]], "relaxed_in": "r²SCAN+U (U = 2.4 eV on Ni)", "starting_structure": "a guess, made by putting other elements into another crystal's structure, with its cell estimated from like compounds, by learned potentials and a fit to DFT's volumes"}, "values": {"band_gap_eV": 2.21, "gap_type": "indirect", "least_direct_gap_eV": 2.29, "band_gap_with_spin_orbit_eV": 2.2, "sizes_of_the_largest_moments_within_atomic_spheres_μB": {"Ni": 0.96}}, "ground_state": {"method": "r²SCAN+U", "program": "dft", "energy_above_hull_meV_per_atom": 58, "band_gap_eV": 0.78, "band_gap_with_spin_orbit_eV": 0.78, "magnetic_order": "antiferromagnetic", "kind_of_order_is_decided_in_this_method": false}, "notes_on_the_results": {"notes": ["The gap with spin–orbit coupling is HSE06's, less the 0.01 eV that the coupling takes from the gap in r²SCAN+U on this structure.", "The remaining notes are on the crystal's structure and ground state.", "The crystal's relaxation began in space group R-3 with 12 atoms in the primitive cell, and didn't keep that symmetry.", "The magnetic order is undecided, since the lowest states are too close to rank with confidence."]}, "run_times": {"this_property": ["HSE06 single point with band energies (24 atoms, 12 k-points, bands at 4 k-points, spin-polarised): 66 s on 32 vCPUs (Intel Xeon)."]}}